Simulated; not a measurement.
{"formula": "FeCo2Pt6", "space_group": "C2/m", "property": "band gap", "method": {"name": "HSE06, without phonons or spin–orbit coupling", "program": "dft", "known_error": "In our tests HSE06 closed several narrow gaps, of up to 0.3 eV, and an optical one of 0.75 eV. A zero can also be false where the real crystal has a lower symmetry."}, "notes": ["The remaining notes are on the crystal's structure and ground state.", "r²SCAN puts the magnetic metals Cr, Fe and Co too low in energy beside many of their compounds, so one that has been made can seem unstable, most of all where that element is among its competing phases.", "r²SCAN can give a metal moments that are too large, or that the real one lacks, and can choose the wrong order."], "caution": "The crystal's structure or ground state is in some doubt; see the notes after the results.", "values": {"band_gap_eV": 0.0}, "structure": {"cell": {"a": 8.561, "b": 3.867, "c": 8.148, "beta": 108.13}, "sites": [["Fe", "2a", 0, 0, 0], ["Co", "4i", 0.3323, 0, 0.7802], ["Pt", "4i", -0.0003, 0, 0.6793], ["Pt", "4i", 0.3333, 0, 0.4455], ["Pt", "4i", 0.3371, 0, 0.1031]], "relaxed_in": "r²SCAN", "starting_structure": "a calculated one from the Alexandria database"}, "ground_state": {"method": "r²SCAN", "program": "dft", "energy_above_hull_meV_per_atom": 43, "band_gap_eV": 0.0, "band_gap_with_spin_orbit_eV": 0.0, "magnetic_order": "ferromagnetic"}, "notes_on_the_results": {"notes": ["Neither spin has a gap at the Fermi level in HSE06.", "The remaining notes are on the crystal's structure and ground state.", "The crystal lies 43 meV per atom above another structure of this formula, one built by analogy with a form of Co₂NiPt₆, in space group Fmmm."]}, "run_times": {"this_property": ["HSE06 single point with band energies (9 atoms, 144 k-points, bands at 15 k-points, spin-polarised): 53 s on 16 vCPUs (AMD EPYC).", "HSE06 single point, with its SCF unconverged, 2 runs (9 atoms, 144 k-points, spin-polarised): 2.2 to 6.1 min each on 16 vCPUs (Intel Xeon).", "Together these used 2.4 vCPU-hours."]}}